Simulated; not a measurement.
{"formula": "LaSnTe", "space_group": "I4/mmm", "property": "electric field gradients and quadrupole couplings", "method": {"name": "r²SCAN+rVV10", "program": "dft", "known_error": "In our tests on 74 crystals, 83 quadrupole couplings of various elements lay typically 10% from the measured ones, and within 25% four times in five, though small ones can be far off."}, "notes": ["The gradients are for atoms at rest. Vzz is the tensor's principal value of largest size. A coupling is the size of eQVzz/h, for the isotope's tabulated quadrupole moment Q (Stone, IAEA, INDC(NDS)-0833, 2021).", "Spin–orbit coupling is left out, which can move the gradients at and beside Sn and Te. In our tests it moved some heavy elements' by next to nothing, and Bi's in Bi₂Se₃ by over half."], "caution": "Some of these results are doubtful; see the notes after them.", "structure": {"cell": {"a": 4.364, "c": 19.805}, "sites": [["La", "4e", 0, 0, 0.142], ["Sn", "4c", 0, 0.5, 0], ["Te", "4e", 0, 0, 0.312]], "relaxed_in": "r²SCAN+rVV10", "starting_structure": "a calculated one from the Alexandria database"}, "values": {"sites": {"La": {"Vzz_1e21_V_per_m2": 3.96, "asymmetry": 0.0, "Vzz_axis": "along c (towards a neighbouring Te)", "isotope": "139La", "quadrupole_coupling_size_MHz": 19.7, "highest_NQR_line_MHz": 4.23}, "Sn": {"Vzz_1e21_V_per_m2": -23.2, "asymmetry": 0.49}, "Te": {"Vzz_1e21_V_per_m2": -1.43, "asymmetry": 0.0}}}, "ground_state": {"method": "r²SCAN+rVV10", "program": "dft", "energy_above_hull_meV_per_atom": 54, "magnetic_order": "none"}, "notes_on_the_results": {"notes": ["At Sn and Te, a coarser mesh of k-points may change the gradient by up to a quarter, or by 0.04 × 10²¹ V/m² where it is small."]}, "run_times": {"this_property": ["r²SCAN+rVV10 single point with electric field gradients (6 atoms, 2,352 k-points): 7 s on 16 vCPUs (AMD EPYC).", "r²SCAN+rVV10 single point with electric field gradients (6 atoms, 1,125 k-points): 28 s on 4 vCPUs (Intel Xeon).", "Together these used 3.7 vCPU-minutes."]}}